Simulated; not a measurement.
{"formula": "Mn2Pd2PtAu2", "space_group": "C2/m", "property": "magnetocrystalline anisotropy and orbital moments", "method": {"name": "r²SCAN with spin–orbit coupling, in the projected form, by second variation, summed by tetrahedra", "program": "dft", "known_error": "On 20 ferromagnetic metals in our tests, given their measured structures and orders, it had the measured easy direction for 16 and the anisotropy constant within a factor of two for 10, but another order can reverse its sign. r²SCAN has no unique form for spins that can tilt. On 60 random magnets with small cells, in the DFT code but with smearing, older PAW data and coarser k-meshes, the spin–orbit part in its multicollinear form, which we trust less, differed from the projected form's by a median of 21%, and had the other sign for 6. In the projected form, second variation came within 10% of self-consistent runs for 56 of the 58 of those that had both."}, "notes": ["In the calculated order, spins are opposed in all of the Mn–Mn pairs at 2.89 Å and in none at 3.77 Å. The real crystal's pattern can be another.", "With so heavy an element, second variation can be a third off a self-consistent result.", "The anisotropy is for 0 K, and includes the dipolar energy. We haven't tested the orbital moments against measurements.", "The remaining notes are on the crystal's structure and ground state.", "r²SCAN can give a metal moments that are too large, or that the real one lacks, and can choose the wrong order."], "caution": "The crystal's structure or ground state is in some doubt; see the notes after the results.", "structure": {"cell": {"a": 8.658, "b": 4.012, "c": 6.414, "beta": 100.35}, "sites": [["Mn", "4i", 0.29, 0, 0.8567], ["Pd", "4i", 0.421, 0, 0.2675], ["Pt", "2a", 0, 0, 0], ["Au", "4i", 0.1405, 0, 0.4278]], "relaxed_in": "r²SCAN", "starting_structure": "a calculated one from the Alexandria database"}, "values": {"anisotropy_constant_MJ_per_m3": 1.74, "anisotropy_energy_meV_per_magnetic_atom": 0.59, "easy_axis": "[1 0 −0.14]", "hard_axis": "[0.20 0 1]", "direction_is_clear_of_the_k_point_error": true, "orbital_moments_μB": {"spins along [1 0 −0.14]": {"Mn": 0.016, "Pd": 0.001, "Pt": 0.003, "Au": 0.01}, "spins along b": {"Mn": 0.02, "Pd": 0.009, "Pt": 0.019, "Au": 0.011}}}, "ground_state": {"method": "r²SCAN", "program": "dft", "energy_above_hull_meV_per_atom": 55, "magnetic_order": "antiferromagnetic"}, "notes_on_the_results": {"notes": ["Spin–orbit coupling is added to the collinear state by second variation. In r²SCAN the spin moments within atomic spheres are Mn ±4.15, Pt ±0.07, Au ±0.03 μB.", "The easiest direction is [1 0 −0.14]. Spins along b cost 0.59 meV per magnetic atom more, and along [0.20 0 1], the hardest, 0.68. The barrier between the first two is K = 1.74 MJ/m³, to within about 0.09 from the k-points and how they are summed.", "In meV per magnetic atom, the energy along b less that along [1 0 −0.14] is made of +0.54 from spin–orbit coupling in second variation with smearing, +0.06 from removing the smearing and +0.00 from the dipolar fields between the atoms (without a sample's shape). Half the change in each element's spin–orbit energy is Mn −0.17, Pd +0.11, Pt +0.45, Au +0.12. That splits what two elements cause together equally between them, and would add up to the first part if second order were exact.", "Orbital moments are means over a site's atoms, projected on orthogonalised (Löwdin) atomic orbitals, in second variation, and positive where parallel to the atom's spin.", "The dipolar part is summed over the spin density of the run without spin–orbit coupling. It leaves out each atom's field on itself, taking an atom to be all the points that lie nearest to it.", "In its projected form, r²SCAN sees the spin density only along the direction that is being tested, so a tilt of the spins away from that direction has no exchange field.", "The finest k-mesh has 4,860 points. The directions' energies are summed on it by tetrahedra, which have no smearing but converge more slowly with the k-mesh. The density, the spin and orbital moments and the elements' shares have a Gaussian smearing of 0.1 eV. The PAW data and the cutoff, of 627 eV, are the defaults of the DFT code.", "The remaining notes are on the crystal's structure and ground state.", "The crystal's relaxation moved far from the starting structure."]}, "run_times": {"this_property": ["r²SCAN single point (14 atoms, 180 k-points, spin-polarised): 52 s on 8 vCPUs (Intel Xeon).", "NumPy and SciPy, dipolar sum over the spin density: 20 s on 8 vCPUs (Intel Xeon).", "r²SCAN single point with force-theorem magnetic anisotropy, continued from the converged state, 2 runs (14 atoms, 180 k-points, spin-polarised): 15 min (1,440-point k-mesh for the non-self-consistent bands) and 37 min (4,860-point k-mesh for the non-self-consistent bands) on 8 vCPUs (Intel Xeon).", "Together these used 7.1 vCPU-hours."]}}